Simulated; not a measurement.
{"formula": "CaLa2FeO6", "space_group": "C2/m", "property": "dielectric response", "method": {"name": "r²SCAN+U (U = 2.5 eV on Fe) finite displacements for the vibrations and the Born charges, by forces and Berry phases, and HSE06 perturbation theory for the electronic permittivity, at 0 K, in its magnetic order and averaged over that order's domains", "program": "dft", "known_error": "In our tests of this method on magnetic insulators in which HSE06 gave a value, most of them with a U, the electronic permittivity was typically 5% from the measured one (12 crystals, whose mean errors reached 10%), and the static one typically 7% (15, many measured at room temperature, whose mean errors reached 21%)."}, "notes": ["Perturbation theory here doesn't take r²SCAN with spin, so the electronic permittivity is HSE06's, on the same structure.", "The indices and the reflectance, at normal incidence, hold well below the gap and above the vibrations, and the polarisability is by Clausius and Mossotti's relation. A single permittivity is a mean over directions, and the single index and the reflectance follow from the mean electronic permittivity. The principal indices are listed lowest first, and the birefringence is their spread.", "Tensors have x along a and y in the plane of a and b, and a Born tensor is that of the atom at its site's listed position, with a row for each direction of the field. An element's sites are numbered in the structure's order.", "The listed frequencies are harmonic, at Γ and transverse, with each degenerate set given once. Stability away from Γ wasn't calculated.", "The remaining notes are on the crystal's structure and ground state.", "In our tests on oxides, the gap in r²SCAN with a U missed measured ones by 0.5 eV on average, and was about as often too wide as too narrow.", "r²SCAN+U can choose the wrong magnetic order, or give one to a crystal that really has none."], "caution": "Some of these results are doubtful; see the notes after them.", "values": {"static_permittivity": 45.9, "electronic_permittivity": 4.91, "ionic_permittivity": 41.0, "refractive_index": 2.21, "principal_refractive_indices": [2.116, 2.237, 2.288], "birefringence": 0.173, "reflectance_below_the_gap": 0.143, "electronic_polarisability_Å3_per_formula_unit": 18.1, "static_permittivity_tensor": [[21.2, 0, 0.8], [0, 93.3, 0], [0.8, 0, 23.3]], "electronic_permittivity_tensor": [[4.92, 0, -0.38], [0, 5.0, 0], [-0.38, 0, 4.8]], "born_charges_e": [{"site": "Ca", "mean": 2.84, "tensor": [[2.64, 0, -0.55], [0, 2.8, 0], [0.12, 0, 3.08]]}, {"site": "La", "mean": 4.2, "tensor": [[4.05, 0, -0.23], [0, 4.11, 0], [-0.81, 0, 4.45]]}, {"site": "Fe", "mean": 3.86, "tensor": [[4.2, 0, -0.3], [0, 3.79, 0], [0.29, 0, 3.6]]}, {"site": "O1", "mean": -2.68, "tensor": [[-2.42, 0, -0.04], [0, -2.14, 0], [0.02, 0, -3.48]]}, {"site": "O2", "mean": -2.44, "tensor": [[-2.53, 0.61, 0.34], [0.66, -2.63, -0.27], [0.29, -0.28, -2.15]]}], "infrared_active_frequencies_cm-1": [63, 171, 184, 210, 212, 255, 277, 299, 317, 381, 407, 411, 455, 573, 602], "permittivity_that_each_adds": [27.7, 1.74, 1.58, 4.34, 0.0, 0.61, 0.93, 0.41, 1.82, 0.16, 0.65, 0.16, 0.03, 0.52, 0.34], "other_optical_frequencies_cm-1": [87, 127, 127, 164, 203, 329, 353, 388, 407, 426, 476, 659], "highest_polar_longitudinal_frequency_cm-1": 709}, "structure": {"cell": {"a": 9.909, "b": 5.538, "c": 5.704, "beta": 121.24}, "sites": [["Ca", "2a", 0, 0, 0], ["La", "4i", 0.2426, 0, 0.7312], ["Fe", "2d", 0, 0.5, 0.5], ["O", "4i", 0.2621, 0, 0.1514], ["O", "8j", 0.0621, 0.2654, 0.3408]], "relaxed_in": "r²SCAN+U (U = 2.5 eV on Fe)", "starting_structure": "a calculated one from the Materials Project"}, "ground_state": {"method": "r²SCAN+U", "program": "dft", "energy_above_hull_meV_per_atom": 71, "magnetic_order": "antiferromagnetic"}, "notes_on_the_results": {"notes": ["Of the 41.0 that the ions add to the mean permittivity, 27.7 comes from the vibration at 63 cm⁻¹ (kinetic energy 68% O and 25% La) and 4.34 from that at 210 cm⁻¹ (46% O, 35% Fe and 13% Ca). The polar vibrations' mean frequency, weighted by what each adds and taken over inverse squares, is 75 cm⁻¹.", "The lowest optical vibration's kinetic energy is 68% O and 25% La, and the highest one's 100% O.", "Where the gap without exact exchange is narrow or closed, as it is here, HSE06's electronic permittivity can be far off.", "The structure's symmetry forbids piezoelectricity.", "For comparison, the crystal was relaxed again and calculated wholly in PBEsol, with a U of 3.5 eV on Fe. Its volume there is 1.8% smaller. Its gap on the k-mesh is then 0.99 eV. That gives a mean electronic permittivity of 6.03 and no firm static one, with the lowest vibration at 37 cm⁻¹. That relaxation, and any run in PBEsol with phonons or Berry phases, count in this record's times, but not in its values.", "The remaining notes are on the crystal's structure and ground state.", "The crystal's relaxation began in space group P-1 with 10 atoms in the primitive cell, and ended within 0.03 Å of the higher symmetry of space group C2/m."]}, "run_times": {"this_property": ["r²SCAN+U finite-difference Γ-point phonons with their ground state, 2 runs (20 atoms, spin-polarised): 14 min (90 k-points) and 49 min (350 k-points) on 16 vCPUs (Intel Xeon).", "r²SCAN+U single point with Berry-phase polarisation, 31 runs (20 atoms, 245 k-points, spin-polarised): 52 s to 3.0 min each on 16 vCPUs, summing to 61 min.", "HSE06 single point (20 atoms, 32 k-points, spin-polarised): 6.0 min on 16 vCPUs (AMD EPYC).", "HSE06 DFPT permittivity and Born charges with their ground state (20 atoms, 32 k-points, further k-points of its own for the field's response, spin-polarised): 14 min on 32 vCPUs (Intel Xeon).", "PBEsol+U single point, 4 runs (20 atoms, spin-polarised): from 17 s (24 k-points, light settings) to 25 s (36 k-points) on 4 vCPUs (Intel Xeon), summing to 80 s.", "PBEsol+U single point (20 atoms, 150 k-points, spin-polarised): 36 s on 16 vCPUs (Intel Xeon).", "PBEsol+U search for the lowest filling of the orbitals, 2 runs (20 atoms, 12 k-points, spin-polarised, light settings): 15 to 25 s each on 4 vCPUs (Intel Xeon).", "PBEsol+U relaxation (20 atoms, 72 k-points, spin-polarised, 6 steps): 29 s on 16 vCPUs (Intel Xeon).", "PBEsol+U single point with band energies, 2 runs (20 atoms, 150 k-points, spin-polarised): 40 s (bands at 51 k-points) and 50 s (bands at 276 k-points) on 16 vCPUs (Intel Xeon).", "PBEsol+U DFPT Γ-point phonons, permittivity and Born charges with their ground state (20 atoms, 90 k-points, further k-points of its own for the field's response, spin-polarised): 5.2 min on 16 vCPUs (Intel Xeon).", "PBEsol+U DFPT Γ-point phonons with their ground state (20 atoms, 350 k-points, spin-polarised): 12 min on 16 vCPUs (Intel Xeon).", "Together these used 47 vCPU-hours."]}}